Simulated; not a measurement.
{"subject": "Diffusion of Re along the Σ3 (111)[1-10] symmetric tilt boundary of W (bcc)", "series": ["Solutes and the host's own atoms diffusing along the Σ3 (111)[1-10] symmetric tilt boundary of W (bcc), in which the moving element changes", "Diffusion of Re along grain boundaries of W (bcc), in which the boundary changes", "Diffusion of Re along the Σ3 (111)[1-10] symmetric tilt boundary of metals, in which the host changes"], "method": "Plane-wave PAW r²SCAN, at a cutoff of 420 eV, with no spin–orbit coupling, zero-point energy, tunnelling or entropy. The periodic cell has 120 sites and one defect, 9.0 Å from its images. Its size is fixed, as are the atoms at its second boundary, 14.1 Å away. The perfect crystal's cell has 128 sites, and meshes that are about as dense. A learned potential proposed the defect's forms and the hops between them, some of several atoms at once, within about 4.5 Å of the boundary. An optimiser of ours then relaxed on r²SCAN's forces the forms that might be lowest, and the forms and saddles of the lowest routes, aiming at 0.03 eV/Å, on 6 k-points and with a Gaussian smearing of 0.25 eV. Those runs had no spin. It passed by those of the host's hops that the potential, corrected by the case's DFT results, put about 0.3 eV or more under their route's top. For some lesser hop it found only a path that stays under the route's top, and no saddle. Hops in which atoms pass from site to site in a ring round the cell were left out. Each relaxed hop was traced from end to end, in steps that move no atom by more than about 1 Å, so a short one may have no points but its ends and its top. No frequencies were calculated. Each energy is a single point on 30 k-points, with a search for lower electronic states, extrapolated from a smearing of 0.15 eV. There the program solves a few k-points and interpolates to the rest, and the search's trials take a coarser mesh. The other methods are such single points on r²SCAN's deciding structures, on 30 k-points, scaled to their own volume of W: PBEsol (330 eV, lengths × 0.9952) and RPBE (330 eV, lengths × 1.0091). Lengths, charges and moments are r²SCAN's. A route is a chain of hops that carries Re on without end, at least partly along the named direction, and its migration barrier is its highest point over that defect's lowest form. A guest and its vacancy or extra atom travel together, within about half the cell's width, so routes on which they part are left out. Each activation energy counts from the lowest state in its own cell, so where the boundary binds the mover it can have a higher one than the crystal and still carry more. An activation energy adds the cost of forming that defect from the lowest state of Re in the same cell, with the host's atoms taken from or given to the perfect crystal.", "known_errors": "In random cases without a gap, a second search, twice as hard and on another potential, changed the easiest direction's value by 0.03 eV on average (2% of the mean value), and by over 0.1 eV in 4 of 32, and the other direction's by 0.02 eV on average (1% of the mean value), and by over 0.1 eV in 3 of 32. In tests, mostly of metals' grain boundaries, a new search in a cell of about twice the area changed the easiest direction's value by 0.15 eV on average (8% of the mean value), and by over 0.1 eV in 7 of 12, and the other direction's by 0.13 eV on average (6% of the mean value), and by over 0.1 eV in 3 of 11. One ordered boundary or interface at 0 K isn't a real one, which is more disordered and has many routes.", "lab_check": "This sort missed its lab check, of activation energies in metals. Differences between guests in one metal were off by 0.41 eV, or 148% of their measured size. Differences between metals' self-diffusion were off by 0.50 eV, or 54% of their measured size. Most guests' measurements are of the triple product, which includes segregation, and were compared with the route's top over the guest in the perfect crystal. The median of three of our higher-energy boundaries stood for a polycrystal. Each was taken in its easiest direction, though a real polycrystal needs the harder ones too.", "clean_boundary": {"method": "r²SCAN", "crystal": "bcc", "sigma": 3, "disorientation_deg": 60.0, "energy_J_m2": 2.584, "excess_volume_A": 0.36, "work_of_separation_J_m2": 5.09, "roomiest_hole_radius_A": 2.16, "roomiest_hole_radius_in_the_bulk_A": 1.77, "repeat_in_coincidence_cells": 1, "found_by": "A search of 3,312 trials on interatomic potentials, ranked by the learned PET-MAD, varied the grains' slide, the boundary's number of atoms and its repeat, at the crystal's composition. r²SCAN relaxed the lowest candidates, and this is the lowest of those that ended soundly, or the simplest that ties with it. Another form lies within 3% of its energy."}, "in_the_perfect_crystal": [{"defect": "Re on a site", "searched": {"PET-MAD": {"starts": 5, "forms": 1}, "r²SCAN": {"forms": 1}}, "forms": [{"form": "A", "Re": {"neighbours_A": {"W": [2.74, 2.74, 2.74, 2.74, 2.74, 2.74, 2.74, 2.74, 3.16, 3.16, 3.16, 3.16, 3.16, 3.16]}, "next_atom_beyond_those_A": 4.48, "Voronoi_volume_A3": 15.8, "from_the_nearest_W_site_A": 0.0, "Bader_charge_e": -0.71}, "over_the_lowest_form_eV": {"r²SCAN": 0.0}}], "lowest_form_over_the_lowest_state_of_Re_here_eV": {"r²SCAN": 0.0, "PBEsol": 0.0, "RPBE": 0.0}}, {"defect": "Re in place of W, with one W vacancy", "searched": {"PET-MAD": {"starts": 25, "forms": 5, "paths": 13}, "r²SCAN": {"forms": 2, "paths": 2}}, "forms": [{"form": "A", "Re": {"neighbours_A": {"W": [2.7, 2.7, 2.7, 2.7, 2.76, 2.76, 2.76, 2.76, 3.16, 3.16, 3.16, 3.16, 3.2]}, "next_atom_beyond_those_A": 4.43, "Voronoi_volume_A3": 16.0, "from_the_nearest_W_site_A": 0.04, "Bader_charge_e": -0.8}, "emptiest_W_site_before_it_was_emptied": {"neighbours_A": {"W": [2.74, 2.74, 2.74, 2.74, 2.74, 2.74, 2.74, 2.74, 3.17, 3.17, 3.17, 3.17, 3.17, 3.17]}, "next_atom_beyond_those_A": 4.48, "Voronoi_volume_A3": 15.9}, "nearest_atom_to_that_site_now_A": 2.71, "Re_to_that_A": 3.13, "over_the_lowest_form_eV": {"r²SCAN": 0.0}}, {"form": "B", "Re": {"neighbours_A": {"W": [2.71, 2.71, 2.71, 2.71, 2.73, 2.73, 2.74, 3.15, 3.15, 3.15, 3.17, 3.17, 3.17]}, "next_atom_beyond_those_A": 4.46, "Voronoi_volume_A3": 17.2, "from_the_nearest_W_site_A": 0.0, "Bader_charge_e": -0.63}, "emptiest_W_site_before_it_was_emptied": {"neighbours_A": {"W": [2.74, 2.74, 2.74, 2.74, 2.74, 2.74, 2.74, 2.74, 3.17, 3.17, 3.17, 3.17, 3.17, 3.17]}, "next_atom_beyond_those_A": 4.48, "Voronoi_volume_A3": 15.9}, "nearest_atom_to_that_site_now_A": 2.71, "Re_to_that_A": 2.75, "over_the_lowest_form_eV": {"r²SCAN": 0.0}}], "lowest_form_over_the_lowest_state_of_Re_here_eV": {"r²SCAN": 3.34, "PBEsol": 3.18, "RPBE": 2.97}, "main_hops": [{"hop": 1, "between_forms": ["B", "B"], "atoms_that_move_A": [["Re", 2.75]], "Re_at_the_top": {"neighbours_A": {"W": [2.65, 2.65, 2.66, 2.67, 2.67, 2.67]}, "next_atom_beyond_those_A": 3.27, "Voronoi_volume_A3": 19.3, "Bader_charge_e": -0.46}, "top_over_its_two_ends_eV": {"r²SCAN": [1.97, 1.97]}, "top_over_the_lowest_form_eV": {"r²SCAN": 1.97}}], "lowest_route_in_any_direction": {"hops_in_a_repeat": 5, "repeat_A": 2.74, "highest_hop": 1, "migration_barrier_eV": {"r²SCAN": 1.97, "PBEsol": 1.76, "RPBE": 1.7}}}, {"defect": "Re as an interstitial, or on a site beside an interstitial W atom", "not_calculated": "The learned potential put this defect's forms, and any routes that it found, over 1 eV above another's."}], "at_the_boundary": [{"defect": "Re on a site", "searched": {"PET-MAD": {"starts": 21, "forms": 5}, "r²SCAN": {"forms": 1}}, "forms": [{"form": "A", "Re": {"height_A": 1.29, "neighbours_A": {"W": [2.48, 2.58, 2.66, 2.66, 2.67, 2.89, 2.89, 2.89, 3.04, 3.04, 3.04]}, "next_atom_beyond_those_A": 4.18, "Voronoi_volume_A3": 15.7, "from_the_nearest_W_site_A": 0.05, "Bader_charge_e": -0.88}, "over_the_lowest_form_eV": {"r²SCAN": 0.0}}], "lowest_form_over_the_lowest_state_of_Re_here_eV": {"r²SCAN": 0.0, "PBEsol": 0.0, "RPBE": 0.0}}, {"defect": "Re in place of W, with one W vacancy", "searched": {"PET-MAD": {"starts": 86, "forms": 72, "paths": 321}, "r²SCAN": {"forms": 8, "paths": 6, "further_tops_looked_at": 42}}, "forms": [{"form": "A", "Re": {"height_A": 1.31, "neighbours_A": {"W": [2.45, 2.51, 2.67, 2.7, 2.7, 2.85, 2.89, 2.89, 2.98, 3.01, 3.02]}, "next_atom_beyond_those_A": 4.09, "Voronoi_volume_A3": 15.4, "from_the_nearest_W_site_A": 0.07, "Bader_charge_e": -0.86}, "emptiest_W_site_before_it_was_emptied": {"height_A": 1.24, "neighbours_A": {"W": [2.49, 2.62, 2.7, 2.7, 2.7, 2.87, 2.87, 2.87, 3.07, 3.07, 3.07]}, "next_atom_beyond_those_A": 4.15, "Voronoi_volume_A3": 16.0}, "nearest_atom_to_that_site_now_A": 2.01, "Re_to_that_A": 4.48, "over_the_lowest_form_eV": {"r²SCAN": 0.0}}, {"form": "B", "Re": {"height_A": 1.26, "neighbours_A": {"W": [2.45, 2.56, 2.65, 2.67, 2.67, 2.83, 2.84, 2.92, 3.02, 3.02, 3.04]}, "next_atom_beyond_those_A": 4.04, "Voronoi_volume_A3": 15.4, "from_the_nearest_W_site_A": 0.03, "Bader_charge_e": -0.85}, "emptiest_W_site_before_it_was_emptied": {"height_A": 1.24, "neighbours_A": {"W": [2.49, 2.62, 2.7, 2.7, 2.7, 2.87, 2.87, 2.87, 3.07, 3.07, 3.07]}, "next_atom_beyond_those_A": 4.15, "Voronoi_volume_A3": 16.0}, "nearest_atom_to_that_site_now_A": 2.01, "Re_to_that_A": 5.13, "over_the_lowest_form_eV": {"r²SCAN": 0.11}}, {"form": "C", "Re": {"height_A": 1.38, "neighbours_A": {"W": [2.6, 2.64, 2.66, 2.67, 2.72, 2.72, 2.73, 2.73]}, "next_atom_beyond_those_A": 3.24, "Voronoi_volume_A3": 16.4, "from_the_nearest_W_site_A": 1.12, "Bader_charge_e": -0.67}, "emptiest_W_site_before_it_was_emptied": {"height_A": 2.0, "neighbours_A": {"W": [2.7, 2.7, 2.7, 2.74, 2.74, 2.74, 2.75, 3.19, 3.19, 3.19, 3.27, 3.27, 3.27]}, "next_atom_beyond_those_A": 4.0, "Voronoi_volume_A3": 17.4}, "nearest_atom_to_that_site_now_A": 1.6, "Re_to_that_A": 1.6, "host_atoms_well_off_their_sites": 2, "over_the_lowest_form_eV": {"r²SCAN": 0.34}}, {"form": "D", "Re": {"height_A": 0.83, "neighbours_A": {"W": [2.66, 2.67, 2.68, 2.68, 2.73, 2.81, 3.09, 3.11, 3.24, 3.26, 3.26, 3.34]}, "next_atom_beyond_those_A": 3.7, "Voronoi_volume_A3": 18.5, "from_the_nearest_W_site_A": 1.18, "Bader_charge_e": -0.53}, "emptiest_W_site_before_it_was_emptied": {"height_A": 1.24, "neighbours_A": {"W": [2.49, 2.62, 2.7, 2.7, 2.7, 2.87, 2.87, 2.87, 3.07, 3.07, 3.07]}, "next_atom_beyond_those_A": 4.15, "Voronoi_volume_A3": 16.0}, "nearest_atom_to_that_site_now_A": 2.18, "Re_to_that_A": 2.5, "host_atoms_well_off_their_sites": 2, "over_the_lowest_form_eV": {"r²SCAN": 0.37}}, {"form": "E", "Re": {"height_A": 0.84, "neighbours_A": {"W": [2.64, 2.7, 2.72, 2.74, 2.74, 3.09, 3.18, 3.18, 3.18, 3.22, 3.23, 3.27, 3.29]}, "next_atom_beyond_those_A": 3.83, "Voronoi_volume_A3": 18.7, "from_the_nearest_W_site_A": 1.16, "Bader_charge_e": -0.49}, "emptiest_W_site_before_it_was_emptied": {"height_A": 2.0, "neighbours_A": {"W": [2.7, 2.7, 2.7, 2.74, 2.74, 2.74, 2.75, 3.19, 3.19, 3.19, 3.27, 3.27, 3.27]}, "next_atom_beyond_those_A": 4.0, "Voronoi_volume_A3": 17.4}, "nearest_atom_to_that_site_now_A": 1.61, "Re_to_that_A": 4.58, "host_atoms_well_off_their_sites": 4, "over_the_lowest_form_eV": {"r²SCAN": 0.98}}], "lowest_form_over_the_lowest_state_of_Re_here_eV": {"r²SCAN": 1.64, "PBEsol": 1.57, "RPBE": 1.54}, "main_hops": [{"hop": 1, "between_forms": ["C", "A"], "atoms_that_move_A": [["W", 1.41], ["Re", 1.1], ["W", 0.96]], "Re_at_the_top": {"height_A": 1.34, "neighbours_A": {"W": [2.51, 2.56, 2.66, 2.68, 2.76, 2.81, 2.86, 3.02]}, "next_atom_beyond_those_A": 3.21, "Voronoi_volume_A3": 17.1, "Bader_charge_e": -0.72}, "top_over_its_two_ends_eV": {"r²SCAN": [0.4, 0.74]}, "top_over_the_lowest_form_eV": {"r²SCAN": 0.74}}, {"hop": 2, "between_forms": ["D", "E"], "atoms_that_move_A": [["W", 1.51], ["W", 1.01], ["W", 0.92]], "W_at_the_top": {"height_A": 1.39, "neighbours_A": {"W": [2.66, 2.69, 2.73, 2.74, 2.75, 2.76, 2.84, 3.0, 3.37, 3.41, 3.43], "Re": [3.46]}, "next_atom_beyond_those_A": 4.16, "Voronoi_volume_A3": 18.1, "Bader_charge_e": 0.03}, "top_over_its_two_ends_eV": {"r²SCAN": [0.84, 0.23]}, "top_over_the_lowest_form_eV": {"r²SCAN": 1.22}}], "lowest_route_along_[1-10]": {"hops_in_a_repeat": 10, "repeat_A": {"[1-10]": 2.24, "[11-2]": 3.88}, "highest_hop": 2, "migration_barrier_eV": {"r²SCAN": 1.22, "PBEsol": 1.15, "RPBE": 1.04}}, "lowest_route_along_[11-2]": {"hops_in_a_repeat": 10, "repeat_A": {"[1-10]": 2.24, "[11-2]": 3.88}, "highest_hop": 2, "migration_barrier_eV": {"r²SCAN": 1.22, "PBEsol": 1.15, "RPBE": 1.04}}}, {"defect": "Re as an interstitial, or on a site beside an interstitial W atom", "searched": {"PET-MAD": {"starts": 96, "forms": 25, "paths": 416}, "r²SCAN": {"forms": 5, "paths": 1, "further_tops_looked_at": 3}}, "forms": [{"form": "A", "Re": {"height_A": 2.72, "neighbours_A": {"W": [2.34, 2.35, 2.64, 2.64, 2.64, 2.9, 2.9, 2.9, 2.9, 2.9, 2.91]}, "next_atom_beyond_those_A": 3.97, "Voronoi_volume_A3": 14.2, "from_the_nearest_W_site_A": 0.72, "Bader_charge_e": -0.85}, "W_atom_farthest_off_a_site": {"height_A": 0.38, "neighbours_A": {"Re": [2.34], "W": [2.55, 2.69, 2.69, 2.69, 2.82, 2.82, 2.82, 3.04, 3.04, 3.04]}, "next_atom_beyond_those_A": 3.53, "Voronoi_volume_A3": 15.0, "from_the_nearest_W_site_A": 1.62}, "Re_to_that_A": 2.34, "host_atoms_well_off_their_sites": 4, "over_the_lowest_form_eV": {"r²SCAN": 0.0}}, {"form": "B", "Re": {"height_A": 2.73, "neighbours_A": {"W": [2.66, 2.77, 2.77, 2.94, 2.94, 2.94, 2.95, 2.97, 2.98, 3.23, 3.23, 3.23, 3.24]}, "next_atom_beyond_those_A": 3.59, "Voronoi_volume_A3": 18.3, "from_the_nearest_W_site_A": 0.21, "Bader_charge_e": -0.5}, "W_atom_farthest_off_a_site": {"height_A": 0.37, "neighbours_A": {"W": [2.35, 2.54, 2.68, 2.68, 2.7, 2.8, 2.83, 2.84, 3.02, 3.04, 3.04]}, "next_atom_beyond_those_A": 3.53, "Voronoi_volume_A3": 15.0, "from_the_nearest_W_site_A": 1.63}, "Re_to_that_A": 3.61, "host_atoms_well_off_their_sites": 4, "over_the_lowest_form_eV": {"r²SCAN": 0.8}}], "lowest_form_over_the_lowest_state_of_Re_here_eV": {"r²SCAN": 0.88, "PBEsol": 0.94, "RPBE": 0.89}, "main_hops": [{"hop": 1, "between_forms": ["A", "B"], "atoms_that_move_A": [["Re", 2.53], ["W", 2.51]], "Re_at_the_top": {"height_A": 2.72, "neighbours_A": {"W": [2.63, 2.66, 2.66, 2.68, 2.69, 2.69, 2.7, 3.06, 3.06]}, "next_atom_beyond_those_A": 3.66, "Voronoi_volume_A3": 17.7, "Bader_charge_e": -0.58}, "top_over_its_two_ends_eV": {"r²SCAN": [1.83, 1.03]}, "top_over_the_lowest_form_eV": {"r²SCAN": 1.83}}], "lowest_route_along_[1-10]": {"highest_hop": 1, "migration_barrier_eV": {"r²SCAN": 1.83, "PBEsol": 1.81, "RPBE": 1.68}}, "lowest_route_along_[11-2]": {"highest_hop": 1, "migration_barrier_eV": {"r²SCAN": 1.83, "PBEsol": 1.81, "RPBE": 1.68}}}], "result": {"in the perfect crystal": {"carried_in_r²SCAN_by": "Re in place of W, with one W vacancy", "activation_energy_eV": {"r²SCAN": 5.31, "PBEsol": 4.94, "RPBE": 4.67}}, "along [1-10]": {"carried_in_r²SCAN_by": "Re as an interstitial, or on a site beside an interstitial W atom", "activation_energy_eV": {"r²SCAN": 2.71, "PBEsol": 2.72, "RPBE": 2.56}}, "along [11-2]": {"carried_in_r²SCAN_by": "Re as an interstitial, or on a site beside an interstitial W atom", "activation_energy_eV": {"r²SCAN": 2.71, "PBEsol": 2.72, "RPBE": 2.56}}, "segregation_energy_eV_negative_if_bound": {"r²SCAN": -0.72, "PBEsol": -0.71, "RPBE": -0.69}, "easiest_top_over_the_lowest_state_in_the_perfect_crystal_eV": {"r²SCAN": 1.99, "PBEsol": 2.01, "RPBE": 1.87}, "easiest_direction_less_the_perfect_crystal_eV": {"r²SCAN": -2.6, "PBEsol": -2.22, "RPBE": -2.1}, "agreement": "The methods agree on the sign. In r²SCAN, PBEsol and RPBE the activation energy is lower along the boundary. They span 0.50 eV, or 19% of the largest.", "with_the_segregation_energy_counted": {"about": "That difference plus the segregation energy is the change in the activation energy of the flux of Re, while it's dilute and in equilibrium with the perfect crystal. A strongly bound one soon fills its sites, and then gains less.", "easiest_direction_less_the_perfect_crystal_eV": {"r²SCAN": -3.32, "PBEsol": -2.93, "RPBE": -2.8}, "agreement": "The methods agree on the sign. In r²SCAN, PBEsol and RPBE that flux has a lower activation energy along the boundary. They span 0.52 eV, or 16% of the largest."}, "log10_rates": {"about": "The common logarithm of (kT/h) exp(−E/kT), per second, with that activation energy as E. The prefactor is assumed, and entropies and correlation are left out, so it may be off by a few powers of ten.", "at_100_C": {"easiest direction": {"r²SCAN": -23.7, "PBEsol": -23.8, "RPBE": -21.7, "spread": 2.1}, "perfect crystal": {"r²SCAN": -58.8, "PBEsol": -53.8, "RPBE": -50.2, "spread": 8.6}}, "at_400_C": {"easiest direction": {"r²SCAN": -7.1, "PBEsol": -7.2, "RPBE": -6.0, "spread": 1.2}, "perfect crystal": {"r²SCAN": -26.6, "PBEsol": -23.8, "RPBE": -21.8, "spread": 4.8}}}}, "structures": {"of": "Re as an interstitial, or on a site beside an interstitial W atom, at the boundary, relaxed in r²SCAN", "cell_A": [[8.9633, 0.0, 0.0], [4.4816, 7.7624, 0.0], [0.0, 0.0, 28.1601]], "boundary_at_z_A": 14.08, "symbols": "W W W W W W W W W W W W W W W W W W W W W W W W W W W W W W W W W W W W W W W W W W W W W W W W W W W W W W W W W W W W W W W W W W W W W W W W W W W W W W W W W W W W W W W W W W W W W W W W W W W W W W W W W W W W W W W W W W W W W W W W Re", "lowest_form_A": [[0.0, 0.0, 0.0], [4.48, 2.59, 1.24], [2.24, 1.29, 2.0], [2.24, 1.29, 26.16], [4.48, 2.59, 26.92], [2.24, 3.88, 0.0], [6.72, 6.47, 1.24], [4.48, 5.18, 2.0], [4.48, 5.18, 26.16], [6.72, 6.47, 26.92], [4.48, 0.0, 0.0], [8.96, 2.59, 1.24], [6.72, 1.29, 2.0], [6.72, 1.29, 26.16], [8.96, 2.59, 26.92], [6.72, 3.88, 0.0], [11.2, 6.47, 1.24], [8.96, 5.18, 2.0], [8.96, 5.18, 26.16], [11.2, 6.47, 26.92], [0.0, 0.0, 2.88], [4.48, 2.59, 3.84], [2.24, 1.29, 4.72], [-0.0, -0.0, 5.62], [4.48, 2.59, 6.55], [2.24, 1.29, 7.45], [-0.0, -0.0, 8.36], [4.48, 2.59, 9.27], [2.24, 1.3, 10.17], [-0.01, 0.0, 11.09], [4.48, 2.58, 12.02], [2.24, 1.3, 12.89], [-0.02, 0.01, 13.82], [2.24, 1.31, 15.53], [4.48, 2.58, 14.78], [-0.04, 0.03, 16.8], [2.24, 1.32, 18.08], [4.48, 2.59, 18.83], [-0.02, 0.01, 19.79], [2.24, 1.31, 20.72], [4.48, 2.59, 21.59], [-0.01, 0.0, 22.53], [2.24, 1.3, 23.44], [4.48, 2.59, 24.32], [-0.0, -0.0, 25.28], [2.24, 3.88, 2.88], [6.72, 6.47, 3.84], [4.48, 5.17, 4.71], [2.24, 3.88, 5.62], [6.72, 6.47, 6.54], [4.48, 5.17, 7.45], [2.24, 3.88, 8.36], [6.72, 6.47, 9.25], [4.47, 5.17, 10.17], [2.24, 3.88, 11.09], [6.72, 6.46, 11.91], [4.47, 5.16, 12.89], [2.24, 3.88, 13.86], [4.46, 5.16, 15.53], [6.72, 6.47, 14.46], [2.24, 3.88, 16.8], [4.46, 5.16, 18.08], [6.72, 6.47, 19.15], [2.24, 3.88, 19.75], [4.47, 5.17, 20.72], [6.72, 6.47, 21.69], [2.24, 3.88, 22.52], [4.47, 5.17, 23.44], [6.72, 6.47, 24.33], [2.24, 3.88, 25.28], [4.48, 0.0, 2.88], [8.96, 2.59, 3.84], [6.72, 1.29, 4.72], [4.48, -0.0, 5.62], [8.96, 2.59, 6.55], [6.72, 1.29, 7.45], [4.48, -0.0, 8.36], [8.96, 2.59, 9.27], [6.72, 1.29, 10.18], [4.49, 0.0, 11.09], [8.96, 2.58, 12.02], [6.72, 1.29, 12.91], [4.5, 0.01, 13.82], [6.72, 1.29, 15.54], [8.96, 2.58, 14.78], [4.53, 0.03, 16.8], [6.72, 1.29, 18.07], [8.96, 2.59, 18.83], [4.5, 0.01, 19.79], [6.72, 1.29, 20.7], [8.96, 2.59, 21.59], [4.49, 0.0, 22.53], [6.72, 1.29, 23.44], [8.96, 2.59, 24.32], [4.48, -0.0, 25.28], [6.72, 3.88, 2.88], [11.2, 6.47, 3.84], [8.96, 5.17, 4.71], [6.72, 3.88, 5.62], [11.2, 6.47, 6.55], [8.96, 5.17, 7.45], [6.72, 3.88, 8.36], [11.2, 6.47, 9.27], [8.97, 5.17, 10.17], [6.72, 3.87, 11.09], [11.2, 6.46, 12.02], [8.98, 5.16, 12.89], [6.72, 3.85, 13.82], [8.98, 5.16, 15.53], [11.2, 6.47, 14.78], [6.72, 3.82, 16.8], [8.98, 5.16, 18.08], [11.2, 6.47, 18.83], [6.72, 3.86, 19.79], [8.98, 5.17, 20.72], [11.2, 6.47, 21.59], [6.72, 3.87, 22.53], [8.97, 5.17, 23.44], [11.2, 6.47, 24.32], [6.72, 3.88, 25.28], [6.72, 6.46, 16.8]], "top_of_the_easiest_route_A": [[0.0, 0.0, 0.0], [4.48, 2.59, 1.24], [2.24, 1.29, 2.0], [2.24, 1.29, 26.16], [4.48, 2.59, 26.92], [2.24, 3.88, 0.0], [6.72, 6.47, 1.24], [4.48, 5.18, 2.0], [4.48, 5.18, 26.16], [6.72, 6.47, 26.92], [4.48, 0.0, 0.0], [8.96, 2.59, 1.24], [6.72, 1.29, 2.0], [6.72, 1.29, 26.16], [8.96, 2.59, 26.92], [6.72, 3.88, 0.0], [11.2, 6.47, 1.24], [8.96, 5.18, 2.0], [8.96, 5.18, 26.16], [11.2, 6.47, 26.92], [0.0, 0.0, 2.88], [4.48, 2.59, 3.84], [2.24, 1.29, 4.72], [0.0, -0.0, 5.62], [4.48, 2.58, 6.55], [2.24, 1.29, 7.45], [0.0, -0.0, 8.35], [4.48, 2.58, 9.26], [2.24, 1.29, 10.17], [0.0, 0.0, 11.08], [4.48, 2.57, 12.02], [2.24, 1.29, 12.89], [0.02, 0.04, 13.81], [2.19, 1.36, 15.53], [4.46, 2.62, 14.8], [0.02, -0.02, 16.8], [2.19, 1.36, 18.08], [4.47, 2.62, 18.81], [0.02, 0.04, 19.79], [2.24, 1.29, 20.71], [4.48, 2.58, 21.58], [0.01, 0.0, 22.54], [2.24, 1.3, 23.44], [4.48, 2.59, 24.32], [0.0, -0.0, 25.28], [2.24, 3.88, 2.88], [6.72, 6.47, 3.84], [4.48, 5.17, 4.71], [2.24, 3.88, 5.62], [6.72, 6.47, 6.55], [4.48, 5.17, 7.44], [2.24, 3.88, 8.35], [6.72, 6.47, 9.26], [4.49, 5.17, 10.17], [2.24, 3.87, 11.07], [6.72, 6.47, 11.99], [4.5, 5.16, 12.87], [2.24, 3.85, 13.8], [4.43, 5.21, 15.53], [6.69, 6.47, 14.7], [2.2, 3.92, 16.8], [4.43, 5.21, 18.07], [6.69, 6.47, 18.9], [2.24, 3.85, 19.8], [4.5, 5.16, 20.73], [6.72, 6.47, 21.61], [2.24, 3.87, 22.54], [4.49, 5.17, 23.44], [6.72, 6.47, 24.32], [2.24, 3.88, 25.28], [4.48, -0.0, 2.88], [8.96, 2.59, 3.84], [6.72, 1.29, 4.71], [4.48, -0.0, 5.62], [8.96, 2.58, 6.55], [6.72, 1.29, 7.44], [4.48, -0.0, 8.36], [8.96, 2.58, 9.26], [6.72, 1.3, 10.16], [4.47, 0.0, 11.09], [8.96, 2.59, 12.0], [6.71, 1.3, 12.88], [4.48, 0.01, 13.88], [6.75, 1.39, 15.51], [8.95, 2.6, 14.76], [6.26, -0.91, 16.8], [6.76, 1.39, 18.09], [8.96, 2.6, 18.85], [4.48, 0.01, 19.72], [6.71, 1.3, 20.72], [8.96, 2.59, 21.6], [4.47, 0.0, 22.52], [6.72, 1.3, 23.44], [8.96, 2.59, 24.32], [4.48, -0.0, 25.28], [6.72, 3.88, 2.88], [11.2, 6.47, 3.84], [8.96, 5.17, 4.71], [6.72, 3.88, 5.62], [11.2, 6.47, 6.54], [8.96, 5.17, 7.44], [6.72, 3.88, 8.36], [11.2, 6.47, 9.24], [8.96, 5.17, 10.16], [6.72, 3.88, 11.08], [11.2, 6.47, 11.92], [8.95, 5.17, 12.87], [6.7, 3.89, 13.84], [8.94, 5.11, 15.5], [11.25, 6.45, 14.47], [6.65, 3.98, 16.8], [8.94, 5.11, 18.1], [11.25, 6.45, 19.13], [6.7, 3.89, 19.76], [8.95, 5.18, 20.73], [11.2, 6.47, 21.68], [6.72, 3.88, 22.53], [8.96, 5.17, 23.44], [11.2, 6.47, 24.33], [6.72, 3.88, 25.28], [8.15, 7.32, 16.8]]}, "run_times": ["search for forms and paths on the learned potential PET-MAD, 22 runs (119 to 129 atoms): 2 to 1,611 s each on 8 vCPUs (AMD EPYC, Intel Xeon).", "search for forms and paths on the learned potential PET-MAD, 2 runs (119 to 121 atoms): 1,179 to 2,361 s each on 16 vCPUs (AMD EPYC).", "force constants on the learned potential PET-MAD, from which DFT's optimiser starts, 10 runs (119 to 121 atoms): 29 to 131 s each on 8 vCPUs (AMD EPYC, Intel Xeon).", "r²SCAN relaxations of forms, paths and saddles in the DFT code, 17 runs (119 to 121 atoms): 11 to 176 s each on one H100.", "r²SCAN single point, with a search for lower electronic states, in the DFT code, 17 runs (119 to 128 atoms): 30 to 86 s each on one H100.", "PBEsol stresses of the perfect crystal, for its lattice, in the DFT code (1 atoms): 4 s on 16 vCPUs (AMD EPYC).", "PBEsol single point, with a search for lower electronic states, in the DFT code, 9 runs (119 to 128 atoms): 13 to 26 s each on one H100.", "RPBE stresses of the perfect crystal, for its lattice, in the DFT code (1 atoms): 5 s on 16 vCPUs (AMD EPYC).", "RPBE single point, with a search for lower electronic states, in the DFT code, 9 runs (119 to 128 atoms): 14 to 28 s each on one H100.", "PBEsol single point, with a search for lower electronic states, in the DFT code, 2 runs (120 to 128 atoms): 88 to 232 s each on 16 vCPUs (AMD EPYC).", "RPBE single point, with a search for lower electronic states, in the DFT code, 2 runs (120 to 128 atoms): 81 to 274 s each on 16 vCPUs (AMD EPYC).", "r²SCAN relaxations of forms, paths and saddles in the DFT code, 5 runs (127 to 128 atoms): 351 to 1,197 s each on 8 vCPUs (AMD EPYC 9755)."]}